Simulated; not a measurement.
{"formula": "CoSb2S2O4F12", "space_group": "P-1", "property": "Mössbauer parameters", "of": {"nucleus": "121Sb"}, "method": {"name": "r²SCAN+rVV10", "program": "dft", "known_error": "In our tests its isomer shifts missed 16 measured ones by 0.5 mm/s on average, and its quadrupole couplings missed 83 measured ones of various elements, three of them Sb's, by 10% in the median."}, "notes": ["The parameters are for atoms at rest. Velocities are for the γ ray of 37.13 keV. They are calculated without the U, on the structure and in the magnetic order that r²SCAN+U+rVV10 gave. The coupling is eQVzz, for the ground level's tabulated quadrupole moment Q of −543 mb (Stone, IAEA, INDC(NDS)-0833, 2021).", "The hyperfine field rests on the calculated magnetic order, leaves out its orbital and dipolar parts, and isn't given as a value. At Sb in Pd₂MnSb it was 15% too large (Phys. Rev. C 13, OSTI 7362589).", "The isomer shift is against InSb, from the density at the nucleus by a straight line that is fitted to the measured shifts of 16 sites. In our tests that line put InSb itself at +0.47 mm/s, and not at zero. How well it ranks similar crystals hasn't been tested.", "Spin–orbit coupling is left out, which can move the gradients at and beside Sb. In our tests it moved some heavy elements' by next to nothing, and Bi's in Bi₂Se₃ by over half.", "The gradients are those of the magnetic state, whose order, uneven filling of the orbitals or slight distortion can give a site a gradient or an asymmetry that the structure's symmetry forbids.", "The remaining notes are on the crystal's structure and ground state.", "In our tests on five chlorides and bromides, the gap in r²SCAN with a U was up to 1.5 eV too narrow. We have tested no fluoride, whose gap may be several eV too narrow.", "r²SCAN+U+rVV10 can choose the wrong magnetic order, or give one to a crystal that really has none."], "caution": "The crystal's structure or ground state is in some doubt; see the notes after the results.", "structure": {"cell": {"a": 4.913, "b": 7.674, "c": 8.28, "alpha": 97.97, "beta": 90.69, "gamma": 97.92}, "sites": [["Co", "1a", 0, 0, 0], ["Sb", "2i", 0.4656, 0.7628, 0.2372], ["S", "2i", -0.0267, 0.6782, 0.7018], ["O", "2i", 0.1055, 0.7928, 0.8458], ["O", "2i", 0.2958, 0.2891, 0.342], ["F", "2i", 0.1957, 0.9132, 0.1896], ["F", "2i", 0.2639, 0.7022, 0.417], ["F", "2i", 0.2575, 0.5743, 0.1], ["F", "2i", 0.2641, 0.3805, 0.734], ["F", "2i", 0.3274, 0.0396, 0.6395], ["F", "2i", 0.3522, 0.1632, 0.9553]], "relaxed_in": "r²SCAN+U+rVV10 (U = 2.3 eV on Co)", "starting_structure": "a measured one from the Crystallography Open Database"}, "values": {"sites": {"Sb": {"isomer_shift_mm_per_s": 9.79, "quadrupole_coupling_mm_per_s": 3.33, "Vzz_1e21_V_per_m2": -7.59, "asymmetry": 0.38, "Vzz_axis": "towards a neighbouring F", "contact_hyperfine_field_T": null}}}, "ground_state": {"method": "r²SCAN+U+rVV10", "program": "dft", "energy_above_hull_meV_per_atom": 20, "magnetic_order": "ferromagnetic", "kind_of_order_is_decided_in_this_method": false}, "notes_on_the_results": {"notes": ["At Sb the calculation gives a contact hyperfine field of +5.7 T, counted as positive along the crystal's net spin moment.", "By Löwdin's projections, Sb's valence shell holds 0.88 s and 1.45 p electrons, of which the p orbital along the axis of Vzz holds 0.49 electrons, and the two across it 0.48 each on average. These counts move charge from anions to cations, so they compare only between sites with like neighbours, and to about 0.03 electron. In our tests an imbalance of under 0.2 electron followed the gradient poorly. In a few test crystals an s electron was worth about −19 mm/s of shift, and a p electron +1.", "The remaining notes are on the crystal's structure and ground state.", "Its volume ends 7% smaller than in the measured structure from which it began. The calculation leaves out thermal and zero-point expansion.", "The magnetic order is undecided, since the lowest states are too close to rank with confidence.", "The electrons with a U may settle in several states, and this is the lowest that a search found in this cell."]}, "run_times": {"this_property": ["r²SCAN+rVV10 single point, 3 runs (21 atoms, spin-polarised): from 34 s (36 k-points) to 70 s (144 k-points) on 16 vCPUs, summing to 2.9 min.", "r²SCAN+rVV10 single point with electric field gradients (21 atoms, 144 k-points, spin-polarised): 54 s on 16 vCPUs (AMD EPYC).", "Together these used 60 vCPU-minutes."]}}